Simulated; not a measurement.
{"formula": "Cs2SnO12H6", "space_group": "P-3", "property": "Bader charges", "method": {"name": "r²SCAN+rVV10, with Bader's analysis of the density", "program": "our DFT code", "known_error": "In our tests on over 100 crystals, our DFT code's and VASP's mean charges of an element differed by 0.01 e in the median, and by about 0.3 e at most, in perchlorates, where our DFT code's match a calculation with all the electrons."}, "notes": ["A Bader charge is not an oxidation state: in a salt it's usually smaller, and in an alloy it also counts how the atoms share the space.", "Our own script averages the atoms' charges, and gives any maximum of the density on a bond between two like atoms of a non-metal or metalloid to those atoms.", "The values leave out spin–orbit coupling.", "The remaining notes are on the crystal's structure and ground state.", "The gap in r²SCAN+rVV10 is typically 20 to 30% too narrow, by our tests."], "values": {"mean_charges_e": {"Cs": 0.92, "Sn": 2.51, "O": -0.68, "H": 0.63}, "mean_basin_volumes_Å3": {"Cs": 32.5, "Sn": 10.5, "O": 13.5, "H": 1.4}}, "structure": {"cell": {"a": 7.494, "c": 5.057}, "sites": [["Cs", "2d", "1/3", "2/3", 0.1147], ["Sn", "1a", 0, 0, 0], ["O", "6g", 0.0708, 0.26, 0.7722], ["O", "6g", 0.0775, 0.7158, 0.682], ["H", "6g", 0.0308, 0.7312, 0.5019]], "relaxed_in": "r²SCAN+rVV10", "starting_structure": "a measured one from the Crystallography Open Database"}, "ground_state": {"method": "r²SCAN+rVV10", "program": "our DFT code", "energy_above_hull_meV_per_atom": 221, "magnetic_order": "none"}, "run_times": {"this_property": ["Our DFT code, r²SCAN+rVV10 single point with Bader charges (21 atoms, 162 k-points): 11 s on 16 vCPUs (Intel Xeon)."]}}